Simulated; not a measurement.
{"formula": "Rb4CdCl6", "space_group": "R-3c", "property": "band gap under pressure", "method": {"name": "r²SCAN+rVV10, from cells of slightly less and more volume with the shape and atoms relaxed, at 0 K", "program": "dft", "known_error": "In our tests of r²SCAN on nine mostly stiff crystals without moments, the gap's dE/d ln V was on average 1.0 eV from the measured one and its dE/dP 7 meV per GPa, though a soft crystal's error per GPa can be many times that."}, "notes": ["The remaining notes are on the crystal's structure and ground state.", "The gap of a halide in r²SCAN+rVV10 is typically 25 to 35% too narrow, by our tests."], "structure": {"cell": {"a": 12.319, "c": 15.5}, "sites": [["Rb", "6a", 0, 0, 0.25], ["Rb", "18e", 0.374, 0, 0.25], ["Cd", "6b", 0, 0, 0], ["Cl", "36f", 0.0281, 0.1884, 0.401]], "relaxed_in": "r²SCAN+rVV10", "starting_structure": "a measured one from the Crystallography Open Database"}, "values": {"gap_slope_with_pressure_meV_per_GPa": 90.0, "gap_slope_with_log_volume_eV": -1.77, "least_direct_gap_slope_with_log_volume_eV": -1.78, "hydrostatic_bulk_modulus_GPa": 19.7}, "ground_state": {"method": "r²SCAN+rVV10", "program": "dft", "energy_above_hull_meV_per_atom": 0, "band_gap_eV": 4.66, "magnetic_order": "none"}, "notes_on_the_results": {"notes": ["With 2% less and more volume (steps of 0.02 in ln V), and the shape and atoms relaxed, the pressure changes by +0.41 and −0.37 GPa, which is a bulk modulus of 19.7 GPa. Each 1% of volume changes a by 0.37% and c by 0.25%.", "The r²SCAN+rVV10 gap changes by +35 meV when squeezed and by −35 meV when stretched, so dE/d ln V is −1.77 eV and dE/dP is 90.0 meV per GPa.", "The least direct gap changes by +36 meV when squeezed and by −36 meV when stretched, so its dE/d ln V is −1.78 eV and its dE/dP is 90.2 meV per GPa."]}, "run_times": {"this_property": ["r²SCAN+rVV10 relaxation in a fixed cell, 5 runs (22 atoms, 54 k-points): from 11 s (1 step) to 20 s (3 steps) on 16 vCPUs (AMD EPYC), summing to 72 s.", "r²SCAN+rVV10 single point with band energies, 3 runs (22 atoms, 3×3×3 k-mesh, bands at 9 k-points): 8 to 12 s each on 16 vCPUs (AMD EPYC), summing to 30 s.", "Together these used 27 vCPU-minutes."]}}